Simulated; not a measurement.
{"formula": "HfZnIn2", "space_group": "P4/mmm", "property": "Bader charges", "method": {"name": "r²SCAN, with Bader's analysis of the density", "program": "our DFT code", "known_error": "In our tests on over 100 crystals, our DFT code's and VASP's mean charges of an element differed by 0.01 e in the median, and by about 0.3 e at most, in perchlorates, where our DFT code's match a calculation with all the electrons."}, "notes": ["A Bader charge is not an oxidation state: in a salt it's usually smaller, and in an alloy it also counts how the atoms share the space.", "Our own script averages the atoms' charges, and gives any maximum of the density on a bond between two like atoms of a non-metal or metalloid to those atoms.", "Electrons between the atoms, as in an electride, count as an atom's unless the density has a maximum there.", "The values leave out spin–orbit coupling."], "structure": {"cell": {"a": 4.299, "c": 4.264}, "sites": [["Hf", "1a", 0, 0, 0], ["Zn", "1c", 0.5, 0.5, 0], ["In", "2e", 0, 0.5, 0.5]], "relaxed_in": "r²SCAN", "starting_structure": "a calculated one from the Alexandria database"}, "values": {"mean_charges_e": {"Hf": 1.18, "Zn": -0.36, "In": -0.41}, "mean_basin_volumes_Å3": {"Hf": 16.8, "Zn": 17.7, "In": 22.2}}, "ground_state": {"method": "r²SCAN", "program": "our DFT code", "energy_above_hull_meV_per_atom": 35, "magnetic_order": "none"}, "run_times": {"this_property": ["Our DFT code, r²SCAN single point with Bader charges (4 atoms, 2,662 k-points): 13 s on 4 vCPUs (AMD EPYC)."]}}